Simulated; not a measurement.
{"material": "RuAl on CdS(10-10)", "family": "semiconductors under one contact", "design": {"semiconductor": "CdS", "face": "(10-10)", "contact": "RuAl"}, "name": "RuAl on CdS(10-10)", "semiconductor": "CdS", "semiconductor_face": "(10-10)", "contact": "RuAl", "contact_structure": "CsCl type", "contact_space_group": "Pm-3m", "spin": "none, so any magnetic order is left out", "terminating_element": null, "segregated_element": null, "method": "Periodic cells of alternating semiconductor and contact, each with two interfaces and its own orientation of the contact, which takes the strain. The learned potential PET-MAD chose each cell's endings and arrangement. Our DFT code then relaxed all but the semiconductor's middle in r²SCAN (PAW, 480 eV). A barrier joins r²SCAN's Fermi level to the bulk's HSE06 band edges through the electrostatic potential in that middle, with spin–orbit coupling in the valence edge. It and the interface energy are means of the cell's two interfaces. The interface energy is against the bulk semiconductor and the strained contact, whose strain energy is the learned potential's, at the chemical potentials given, which are in the middle of any range that is left free, and against the pure element for any added atoms. That with no reservoir has each cell at the potentials that favour it least, of those that the two crystals allow. A relaxation has settled once its forces are under 0.12 eV/Å and the next step promises under 0.03 eV, or once they are under 0.35 eV/Å and two steps have gained under 0.03 eV.", "check_against_measurements": {"summary": "The calculated electron barriers were compared with 84 published values, for cleanly laid metals and a few silicides on 16 semiconductors, and their difference between two semiconductors under one contact was 0.42 eV off (root mean square), or 0.38 eV without two partly finished cases. Diamond, SiC, GaN and ZnO were then set aside, as their barriers had been 0.6 to 1.2 eV off in separate checks of changing the contact, and on the other eleven it was 0.30 eV off, against 0.58 eV for predicting none, with barriers that were 0.16 eV too low on average, and nearly 0.4 eV on ZnS, ZnTe and CdTe. The difference between two contacts on one III–V crystal was worse than predicting none, and so was that between two nitrides or other such compounds on Si or Ge. On Ge, counting a later comparison, six of the seven contacts that were calculated under 0.35 eV measure 0.49 to 0.60. The ordered alloys, InAs, GaSb, AlSb, AlP, BP, BAs, BeTe, CdSe, the polar faces of CdS, compound contacts on any of these but Si and Ge, hole barriers, interface energies and the effect of changing the face are unchecked.", "properties": {"electron barrier": {"bar": "missed, with an error in a change of 0.42 eV, against a bar of 0.40 and 1.50 for predicting no change, once two partly finished cases are counted", "least_change_taken_as_resolved": "0.45 eV"}}, "failed": {"a barrier's change between two contacts on one III–V crystal": "an error in a change of 0.22 eV, against a bar of 0.40 and 0.17 for predicting no change", "a barrier's change between two nitrides or other such compounds on Si or Ge": "an error in a change of 0.36 eV, against a bar of 0.40 and 0.26 for predicting no change"}}, "notes": ["every interface is clean and at 0 K; the search lets the outer 3 to 4 Å of each crystal mix, which for a reactive metal can take up most or all of the contact, as that may be only 11 Å thick", "the search is short and can miss the lowest arrangement, and the barriers have no image lowering or band bending", "the k-mesh is shifted to leave out the zone's centre, so states at a band's very edge aren't sampled; a negative barrier means that the Fermi level lies in the band, and its size is rough", "VASP supplied the band edges' small steps from the k-mesh to the true extrema, and the spin–orbit shift"], "caution": "Some of these results are doubtful; see the notes after them.", "electron_barrier_eV": 0.25, "hole_barrier_eV": 1.91, "hse06_band_gap_eV": 2.16, "interface_energy_J_per_m2": 0.85, "interface_energy_with_no_reservoir_J_per_m2": 1.69, "values_are": "means over the cells", "cells_without_a_result": 0, "barrier_standard_error_eV": 0.19, "barrier_standard_error_is": "from the difference between a cell's two interfaces", "chemical_potentials_against_the_elements_eV": {"Cd": -0.81, "S": -0.81, "Ru": -0.71, "Al": -0.71}, "cells": [{"contact_face": "(210)", "contact_strains_percent": [4.9, 1.6], "area_angstrom2": 84.8, "formula": "Al41Cd42Ru36S45", "electron_barrier_eV": 0.39, "hole_barrier_eV": 1.77, "interface_energy_J_per_m2": 0.83, "rough_electron_barriers_at_the_semiconductors_upper_and_lower_faces_from_the_field_in_its_middle_eV": [0.27, 0.51], "k_mesh": [4, 2, 1], "largest_force_eV_per_angstrom": 0.08, "relaxation_settled": true, "thickest_mixed_layer_angstrom": 0.0, "contact_atoms": 77, "contact_atoms_over_3.6_angstrom_from_the_semiconductors": 51, "structure_from_the_learned_potential": {"lattice_angstrom": [[0.0, 6.778, 0.0], [-12.511, 0.0, 0.0], [0.666, 0.557, 39.057]], "species": ["Ru", "Ru", "Ru", "Ru", "Al", "Al", "Al", "Al", "Ru", "Ru", "Ru", "Ru", "Al", "Al", "Al", "Al", "Ru", "Ru", "Ru", "Ru", "Al", "Al", "Al", "Al", "S", "S", "Cd", "Cd", "S", "S", "S", "Cd", "S", "S", "Cd", "Cd", "Cd", "S", "Cd", "S", "Cd", "S", "Cd", "S", "Cd", "S", "Cd", "S", "Cd", "S", "Cd", "S", "Cd", "S", "Cd", "S", "Cd", "S", "Cd", "S", "Cd", "S", "Cd", "S", "Cd", "S", "Cd", "S", "Cd", "S", "Cd", "S", "Cd", "S", "Cd", "S", "Cd", "S", "Cd", "S", "Cd", "S", "Cd", "S", "Cd", "S", "Cd", "S", "S", "Cd", "Cd", "S", "S", "Cd", "Cd", "S", "S", "Cd", "Cd", "Cd", "S", "S", "Cd", "S", "S", "S", "Cd", "Cd", "S", "Cd", "S", "Al", "Al", "Al", "Al", "Al", "Ru", "Ru", "Ru", "Ru", "Al", "Al", "Al", "Al", "Ru", "Ru", "Ru", "Ru", "Al", "Al", "Al", "Al", "Ru", "Ru", "Ru", "Ru", "Al", "Al", "Al", "Al", "Ru", "Ru", "Ru", "Ru", "Al", "Al", "Al", "Al", "Ru", "Ru", "Ru", "Ru", "Al", "Al", "Al", "Al", "Ru", "Ru", "Ru", "Ru", "Al", "Al", "Al", "Al"], "cartesian_positions_angstrom": [[-4.164, 3.394, -15.148], [-1.047, 3.396, -15.132], [-7.293, 3.402, -15.128], [-10.431, 3.42, -15.093], [-5.684, 5.423, -14.468], [-2.643, 5.419, -14.467], [-8.895, 5.453, -14.424], [-11.967, 5.449, -14.424], [-4.166, 0.701, -13.728], [-7.314, 0.716, -13.703], [-1.026, 0.708, -13.706], [-10.427, 0.688, -13.578], [-8.882, 2.705, -13.268], [-11.978, 2.703, -13.266], [-2.628, 2.731, -13.238], [-5.701, 2.731, -13.239], [-0.984, 4.658, -12.543], [-7.353, 4.658, -12.554], [-4.169, 4.662, -12.421], [-10.426, 4.599, -12.341], [-5.695, 6.595, -11.916], [-2.643, 6.594, -11.915], [-12.195, 0.176, -11.635], [-8.656, 0.177, -11.635], [-8.664, 4.845, -10.709], [-12.185, 4.847, -10.7], [-2.585, 3.652, -10.394], [-5.759, 3.656, -10.396], [-10.426, 0.875, -10.158], [-6.71, 1.004, -10.214], [-1.633, 1.006, -10.212], [-10.424, 3.25, -9.69], [-2.146, 4.208, -7.924], [-6.198, 4.209, -7.926], [-2.076, 6.759, -7.891], [-6.265, 6.761, -7.892], [-10.426, -0.025, -7.718], [-10.427, 4.237, -7.443], [-8.188, 3.37, -6.589], [-8.31, 0.83, -6.616], [-4.173, 3.382, -6.614], [-4.17, 0.811, -6.678], [-12.667, 3.369, -6.588], [-12.542, 0.83, -6.616], [-4.17, 0.003, -4.214], [-4.17, 4.226, -4.214], [-12.511, 0.003, -4.214], [-12.511, 4.226, -4.214], [-8.341, 0.003, -4.214], [-8.341, 4.226, -4.214], [-6.256, 3.392, -3.01], [-6.256, 0.837, -3.01], [-2.085, 3.392, -3.01], [-2.085, 0.837, -3.01], [-10.426, 3.392, -3.01], [-10.426, 0.837, -3.01], [-2.085, 0.003, -0.602], [-2.085, 4.226, -0.602], [-10.426, 0.003, -0.602], [-10.426, 4.226, -0.602], [-6.256, 0.003, -0.602], [-6.256, 4.226, -0.602], [-4.17, 3.392, 0.602], [-4.17, 0.837, 0.602], [-12.511, 3.392, 0.602], [-12.511, 0.837, 0.602], [-8.341, 3.392, 0.602], [-8.341, 0.837, 0.602], [-12.511, 0.003, 3.01], [-12.511, 4.226, 3.01], [-8.341, 0.003, 3.01], [-8.341, 4.226, 3.01], [-4.17, 0.003, 3.01], [-4.17, 4.226, 3.01], [-2.085, 3.392, 4.214], [-2.085, 0.837, 4.214], [-10.426, 3.392, 4.214], [-10.426, 0.837, 4.214], [-6.256, 3.392, 4.214], [-6.256, 0.837, 4.214], [-10.353, 0.003, 6.616], [-10.377, 4.22, 6.614], [-6.295, 0.014, 6.615], [-6.293, 4.228, 6.624], [-2.105, -0.009, 6.594], [-2.142, 4.217, 6.615], [-12.515, 3.358, 7.653], [-12.496, 0.814, 7.73], [-4.187, 0.838, 7.792], [-4.226, 3.393, 7.824], [-8.332, 3.364, 7.86], [-8.32, 0.804, 7.96], [-0.025, 4.196, 10.049], [-12.491, 6.738, 10.106], [-4.202, 0.007, 10.174], [-4.254, 4.226, 10.244], [-8.37, 4.198, 10.29], [-8.247, 6.752, 10.415], [-2.079, 3.328, 11.17], [-10.521, 3.279, 11.233], [-2.062, 0.758, 11.316], [-10.461, 0.722, 11.421], [-6.3, 3.41, 11.528], [-6.137, 0.877, 11.591], [-2.175, 3.512, 13.7], [-11.04, 3.498, 13.728], [-2.117, 0.445, 13.83], [-11.119, 0.456, 13.836], [-6.59, 4.441, 13.907], [-5.103, 0.528, 13.898], [-8.208, 1.149, 14.785], [-0.367, 2.63, 14.848], [-2.0, 4.894, 15.538], [-11.26, 4.88, 15.559], [-5.094, 4.803, 15.646], [-8.151, 4.691, 15.658], [-0.348, 0.194, 15.956], [-3.598, 6.764, 16.109], [-6.715, 6.765, 16.133], [-9.637, 6.713, 16.133], [-5.066, 1.958, 16.898], [-8.201, 2.081, 16.921], [-2.032, 1.921, 16.911], [-11.234, 1.94, 16.928], [-0.381, 3.945, 17.236], [-3.528, 3.981, 17.405], [-9.757, 4.028, 17.462], [-6.607, 4.012, 17.511], [-1.913, 6.056, 18.054], [-11.38, 6.055, 18.085], [-5.049, 6.059, 18.153], [-8.182, 6.048, 18.161], [-6.64, 1.294, 18.773], [-9.745, 1.273, 18.788], [-0.376, 1.283, 18.772], [-3.508, 1.276, 18.816], [-5.052, 3.308, 19.447], [-8.211, 3.316, 19.461], [-11.34, 3.317, 19.404], [-1.917, 3.324, 19.384], [-6.63, 5.341, 20.087], [-9.778, 5.348, 20.066], [-0.379, 5.328, 20.021], [-3.484, 5.333, 20.043], [-5.088, 0.586, 20.736], [-8.194, 0.589, 20.746], [-11.329, 0.583, 20.728], [-1.914, 0.577, 20.721], [-6.636, 2.623, 21.386], [-9.771, 2.623, 21.384], [-0.372, 2.619, 21.359], [-3.49, 2.62, 21.364], [-5.056, 4.67, 21.996], [-8.215, 4.674, 22.012], [-11.328, 4.668, 21.999], [-1.925, 4.666, 21.984], [-6.636, 6.693, 22.704], [-9.767, 6.7, 22.712], [-0.371, 6.686, 22.691], [-3.496, 6.693, 22.658], [-5.059, 1.921, 23.317], [-8.226, 1.918, 23.345], [-11.308, 1.917, 23.34], [-1.932, 1.919, 23.314]]}, "structure_relaxed_in_r2scan": {"lattice_angstrom": [[0.0, 6.778, 0.0], [-12.511, 0.0, 0.0], [0.668, 0.567, 39.091]], "species": ["Ru", "Ru", "Ru", "Ru", "Al", "Al", "Al", "Al", "Ru", "Ru", "Ru", "Ru", "Al", "Al", "Al", "Al", "Ru", "Ru", "Ru", "Ru", "Al", "Al", "Al", "Al", "S", "S", "Cd", "Cd", "S", "S", "S", "Cd", "S", "S", "Cd", "Cd", "Cd", "S", "Cd", "S", "Cd", "S", "Cd", "S", "Cd", "S", "Cd", "S", "Cd", "S", "Cd", "S", "Cd", "S", "Cd", "S", "Cd", "S", "Cd", "S", "Cd", "S", "Cd", "S", "Cd", "S", "Cd", "S", "Cd", "S", "Cd", "S", "Cd", "S", "Cd", "S", "Cd", "S", "Cd", "S", "Cd", "S", "Cd", "S", "Cd", "S", "Cd", "S", "S", "Cd", "Cd", "S", "S", "Cd", "Cd", "S", "S", "Cd", "Cd", "Cd", "S", "S", "Cd", "S", "S", "S", "Cd", "Cd", "S", "Cd", "S", "Al", "Al", "Al", "Al", "Al", "Ru", "Ru", "Ru", "Ru", "Al", "Al", "Al", "Al", "Ru", "Ru", "Ru", "Ru", "Al", "Al", "Al", "Al", "Ru", "Ru", "Ru", "Ru", "Al", "Al", "Al", "Al", "Ru", "Ru", "Ru", "Ru", "Al", "Al", "Al", "Al", "Ru", "Ru", "Ru", "Ru", "Al", "Al", "Al", "Al", "Ru", "Ru", "Ru", "Ru", "Al", "Al", "Al", "Al"], "cartesian_positions_angstrom": [[-4.168, 3.388, -15.176], [-1.038, 3.397, -15.139], [-7.305, 3.399, -15.148], [-10.431, 3.414, -15.131], [-5.684, 5.424, -14.476], [-2.654, 5.423, -14.471], [-8.904, 5.437, -14.44], [-11.954, 5.436, -14.438], [-4.169, 0.71, -13.735], [-7.329, 0.697, -13.758], [-1.016, 0.695, -13.75], [-10.43, 0.658, -13.654], [-8.902, 2.685, -13.294], [-11.952, 2.685, -13.29], [-2.629, 2.718, -13.257], [-5.714, 2.716, -13.261], [-1.018, 4.652, -12.568], [-7.321, 4.654, -12.578], [-4.17, 4.675, -12.446], [-10.424, 4.601, -12.371], [-5.726, 6.628, -11.927], [-2.62, 6.626, -11.922], [-12.173, 0.23, -11.643], [-8.671, 0.24, -11.643], [-8.663, 4.884, -10.754], [-12.184, 4.873, -10.749], [-2.602, 3.636, -10.408], [-5.743, 3.638, -10.412], [-10.426, 0.892, -10.097], [-6.699, 1.01, -10.171], [-1.642, 1.007, -10.172], [-10.418, 3.283, -9.723], [-2.139, 4.201, -7.918], [-6.202, 4.202, -7.92], [-2.079, 6.749, -7.885], [-6.26, 6.75, -7.886], [-10.425, -0.024, -7.707], [-10.425, 4.236, -7.453], [-8.192, 3.359, -6.597], [-8.304, 0.825, -6.596], [-4.171, 3.378, -6.627], [-4.17, 0.813, -6.658], [-12.658, 3.358, -6.598], [-12.546, 0.824, -6.596], [-4.17, 0.003, -4.214], [-4.17, 4.226, -4.214], [-12.511, 0.003, -4.214], [-12.511, 4.226, -4.214], [-8.341, 0.003, -4.214], [-8.341, 4.226, -4.214], [-6.256, 3.392, -3.01], [-6.256, 0.837, -3.01], [-2.085, 3.392, -3.01], [-2.085, 0.837, -3.01], [-10.426, 3.392, -3.01], [-10.426, 0.837, -3.01], [-2.085, 0.003, -0.602], [-2.085, 4.226, -0.602], [-10.426, 0.003, -0.602], [-10.426, 4.226, -0.602], [-6.256, 0.003, -0.602], [-6.256, 4.226, -0.602], [-4.17, 3.392, 0.602], [-4.17, 0.837, 0.602], [-12.511, 3.392, 0.602], [-12.511, 0.837, 0.602], [-8.341, 3.392, 0.602], [-8.341, 0.837, 0.602], [-12.511, 0.003, 3.01], [-12.511, 4.226, 3.01], [-8.341, 0.003, 3.01], [-8.341, 4.226, 3.01], [-4.17, 0.003, 3.01], [-4.17, 4.226, 3.01], [-2.085, 3.392, 4.214], [-2.085, 0.837, 4.214], [-10.426, 3.392, 4.214], [-10.426, 0.837, 4.214], [-6.256, 3.392, 4.214], [-6.256, 0.837, 4.214], [-10.352, -0.0, 6.623], [-10.376, 4.221, 6.61], [-6.292, 0.011, 6.623], [-6.29, 4.232, 6.618], [-2.1, -0.011, 6.602], [-2.142, 4.221, 6.608], [-12.516, 3.362, 7.662], [-12.492, 0.822, 7.726], [-4.184, 0.842, 7.786], [-4.224, 3.392, 7.833], [-8.327, 3.36, 7.863], [-8.319, 0.806, 7.954], [-0.016, 4.204, 10.043], [-12.481, 6.743, 10.111], [-4.186, 0.014, 10.18], [-4.248, 4.236, 10.237], [-8.359, 4.202, 10.279], [-8.241, 6.752, 10.418], [-2.069, 3.34, 11.188], [-10.507, 3.282, 11.236], [-2.048, 0.768, 11.306], [-10.45, 0.728, 11.418], [-6.291, 3.416, 11.542], [-6.132, 0.884, 11.574], [-2.21, 3.495, 13.707], [-11.09, 3.51, 13.703], [-2.12, 0.441, 13.843], [-11.143, 0.449, 13.842], [-6.594, 4.496, 13.891], [-5.116, 0.534, 13.908], [-8.204, 1.107, 14.809], [-0.387, 2.636, 14.859], [-2.022, 4.892, 15.55], [-11.262, 4.866, 15.554], [-5.093, 4.776, 15.657], [-8.137, 4.654, 15.674], [-0.341, 0.195, 15.976], [-3.623, 6.76, 16.127], [-6.696, 6.763, 16.143], [-9.642, 6.694, 16.147], [-5.036, 1.978, 16.897], [-8.217, 2.078, 16.944], [-2.056, 1.916, 16.935], [-11.222, 1.94, 16.941], [-0.384, 3.918, 17.214], [-3.522, 3.99, 17.437], [-9.761, 4.029, 17.455], [-6.598, 4.004, 17.535], [-1.908, 6.06, 18.044], [-11.405, 6.049, 18.075], [-5.038, 6.053, 18.165], [-8.175, 6.039, 18.15], [-6.63, 1.297, 18.763], [-9.754, 1.266, 18.803], [-0.377, 1.303, 18.791], [-3.507, 1.274, 18.845], [-5.031, 3.306, 19.462], [-8.218, 3.32, 19.463], [-11.34, 3.33, 19.4], [-1.929, 3.335, 19.385], [-6.633, 5.354, 20.085], [-9.772, 5.371, 20.065], [-0.381, 5.33, 20.016], [-3.478, 5.347, 20.06], [-5.091, 0.582, 20.759], [-8.183, 0.598, 20.759], [-11.35, 0.578, 20.754], [-1.902, 0.564, 20.748], [-6.622, 2.633, 21.388], [-9.78, 2.632, 21.369], [-0.387, 2.632, 21.368], [-3.48, 2.623, 21.393], [-5.063, 4.693, 21.998], [-8.213, 4.685, 22.01], [-11.334, 4.682, 21.996], [-1.915, 4.688, 21.995], [-6.64, 6.693, 22.714], [-9.766, 6.693, 22.699], [-0.37, 6.684, 22.715], [-3.495, 6.695, 22.675], [-5.066, 1.922, 23.345], [-8.243, 1.925, 23.338], [-11.3, 1.924, 23.337], [-1.918, 1.924, 23.346]]}}, {"contact_face": "(100)", "contact_strains_percent": [1.6, -6.2], "area_angstrom2": 84.8, "formula": "Al50Cd34Ru40S41", "electron_barrier_eV": 0.21, "hole_barrier_eV": 1.95, "interface_energy_J_per_m2": 0.84, "rough_electron_barriers_at_the_semiconductors_upper_and_lower_faces_from_the_field_in_its_middle_eV": [0.87, -0.44], "depth_of_the_deepest_atom_whose_bonding_differs_from_the_bulks_angstrom": 4.1, "k_mesh": [4, 2, 1], "largest_force_eV_per_angstrom": 0.063, "relaxation_settled": true, "thickest_mixed_layer_angstrom": 0.0, "contact_atoms": 90, "contact_atoms_over_3.6_angstrom_from_the_semiconductors": 65, "structure_from_the_learned_potential": {"lattice_angstrom": [[0.0, 6.778, 0.0], [-12.511, 0.0, 0.0], [-4.477, -1.806, 37.286]], "species": ["Al", "Al", "Al", "Al", "Al", "Al", "Al", "Al", "Al", "Al", "Ru", "Ru", "Ru", "Ru", "Ru", "Ru", "Ru", "Ru", "Ru", "Ru", "Al", "Al", "Al", "Al", "Al", "Al", "Al", "Al", "Al", "Al", "S", "S", "S", "S", "S", "S", "Cd", "Cd", "Cd", "Cd", "Cd", "Cd", "S", "S", "S", "Cd", "S", "Cd", "S", "Cd", "S", "Cd", "S", "Cd", "S", "Cd", "S", "Cd", "S", "Cd", "S", "Cd", "S", "Cd", "S", "Cd", "S", "Cd", "S", "Cd", "S", "Cd", "S", "Cd", "S", "Cd", "S", "Cd", "S", "Cd", "S", "Cd", "S", "Cd", "S", "Cd", "S", "Cd", "S", "Cd", "S", "Cd", "S", "Cd", "Cd", "S", "Cd", "S", "S", "Cd", "S", "S", "S", "S", "S", "Al", "Al", "Al", "Al", "Al", "Al", "Al", "Al", "Al", "Al", "Ru", "Ru", "Ru", "Ru", "Ru", "Ru", "Ru", "Ru", "Ru", "Ru", "Al", "Al", "Al", "Al", "Al", "Al", "Al", "Al", "Al", "Al", "Ru", "Ru", "Ru", "Ru", "Ru", "Ru", "Ru", "Ru", "Ru", "Ru", "Al", "Al", "Al", "Al", "Al", "Al", "Al", "Al", "Al", "Al", "Ru", "Ru", "Ru", "Ru", "Ru", "Ru", "Ru", "Ru", "Ru", "Ru"], "cartesian_positions_angstrom": [[-3.012, 4.381, -16.044], [-5.484, 3.036, -16.058], [-4.249, 0.322, -16.042], [-1.719, 1.617, -15.997], [-6.809, 5.798, -16.026], [-0.507, 5.732, -15.95], [-11.774, 3.03, -15.949], [-10.53, 0.334, -15.953], [-9.272, 4.4, -15.972], [-8.047, 1.699, -15.993], [-3.586, 2.284, -14.483], [-1.205, 3.664, -14.46], [-2.411, 6.358, -14.392], [-7.328, 3.752, -14.516], [-4.906, 5.097, -14.559], [-9.914, 2.368, -14.398], [-11.121, 5.083, -14.408], [-6.133, 1.073, -14.525], [-12.39, 0.969, -14.335], [-8.663, 6.469, -14.365], [-3.108, 4.365, -13.031], [-5.423, 3.056, -13.092], [-11.841, 3.073, -13.006], [-1.779, 1.507, -12.908], [-9.184, 4.373, -13.023], [-0.504, 5.637, -12.937], [-7.982, 1.793, -12.991], [-4.332, 0.296, -12.954], [-6.737, 5.863, -13.071], [-10.508, 0.35, -12.807], [-4.218, 3.593, -11.109], [-8.262, 3.383, -11.089], [-12.438, 4.14, -11.018], [-2.073, 0.59, -10.68], [-5.978, 0.1, -11.124], [-10.597, 0.494, -10.466], [-6.259, 4.628, -10.034], [-1.942, 2.969, -9.949], [-10.446, 2.891, -9.884], [-10.512, -0.199, -8.05], [-6.229, -0.1, -7.196], [-1.982, -0.038, -8.167], [-2.073, 4.207, -7.792], [-10.452, 4.081, -7.704], [-6.263, 4.21, -7.592], [-8.386, 3.294, -6.531], [-8.471, 0.757, -6.693], [-4.099, 3.351, -6.565], [-4.004, 0.805, -6.7], [-12.557, 3.283, -6.537], [-12.517, 0.737, -6.73], [-4.17, 0.003, -4.214], [-4.17, 4.226, -4.214], [-12.511, 0.003, -4.214], [-12.511, 4.226, -4.214], [-8.341, 0.003, -4.214], [-8.341, 4.226, -4.214], [-6.256, 3.392, -3.01], [-6.256, 0.837, -3.01], [-2.085, 3.392, -3.01], [-2.085, 0.837, -3.01], [-10.426, 3.392, -3.01], [-10.426, 0.837, -3.01], [-2.085, 0.003, -0.602], [-2.085, 4.226, -0.602], [-10.426, 0.003, -0.602], [-10.426, 4.226, -0.602], [-6.256, 0.003, -0.602], [-6.256, 4.226, -0.602], [-4.17, 3.392, 0.602], [-4.17, 0.837, 0.602], [-12.511, 3.392, 0.602], [-12.511, 0.837, 0.602], [-8.341, 3.392, 0.602], [-8.341, 0.837, 0.602], [-12.511, 0.003, 3.01], [-12.511, 4.226, 3.01], [-8.341, 0.003, 3.01], [-8.341, 4.226, 3.01], [-4.17, 0.003, 3.01], [-4.17, 4.226, 3.01], [-2.085, 3.392, 4.214], [-2.085, 0.837, 4.214], [-10.426, 3.392, 4.214], [-10.426, 0.837, 4.214], [-6.256, 3.392, 4.214], [-6.256, 0.837, 4.214], [-10.374, 0.043, 6.689], [-10.348, 4.21, 6.633], [-6.471, -0.019, 6.56], [-6.282, 4.195, 6.642], [-2.01, 0.006, 6.636], [-2.089, 4.216, 6.625], [-12.47, 3.093, 7.291], [-8.328, 3.166, 7.81], [-4.244, 0.838, 7.624], [-4.18, 3.354, 7.791], [0.016, 0.729, 7.862], [-8.338, 0.686, 8.05], [-5.316, 0.038, 9.719], [-4.017, 4.434, 10.178], [-8.025, 3.961, 10.304], [-2.159, 0.827, 10.863], [-0.492, 4.657, 10.866], [-11.558, 1.72, 10.893], [-2.621, 5.246, 12.058], [-7.524, 2.672, 12.168], [-8.683, 5.224, 12.165], [-5.002, 3.952, 12.199], [-6.215, 6.685, 12.195], [0.091, 6.64, 12.146], [-1.292, 2.593, 12.18], [-11.172, 3.923, 12.234], [-9.9, 1.196, 12.297], [-3.861, 1.259, 12.295], [-0.634, 4.622, 13.53], [-1.866, 0.524, 13.538], [-8.078, 0.547, 13.604], [-11.874, 1.907, 13.582], [-10.582, 5.942, 13.614], [-5.659, 1.967, 13.652], [-3.118, 3.27, 13.679], [-6.84, 4.642, 13.71], [-4.365, 5.964, 13.699], [-9.355, 3.259, 13.733], [0.013, 6.645, 15.118], [-1.225, 2.572, 15.138], [-11.277, 3.949, 15.157], [-3.736, 1.232, 15.172], [-2.464, 5.304, 15.159], [-9.991, 1.208, 15.178], [-8.736, 5.316, 15.214], [-6.238, 6.672, 15.219], [-4.986, 3.933, 15.233], [-7.492, 2.579, 15.238], [-6.867, 4.617, 16.74], [-5.603, 1.902, 16.726], [-4.352, 5.969, 16.715], [-9.384, 3.266, 16.721], [-8.119, 0.549, 16.718], [-0.616, 4.621, 16.671], [-11.874, 1.909, 16.67], [-10.637, 5.976, 16.697], [-3.094, 3.254, 16.711], [-1.853, 0.549, 16.665], [-6.219, 6.644, 18.24], [-4.97, 3.932, 18.238], [-3.72, 1.224, 18.229], [-8.752, 5.297, 18.238], [-7.488, 2.58, 18.241], [0.0, 6.662, 18.226], [-11.27, 3.948, 18.228], [-10.003, 1.229, 18.231], [-2.481, 5.299, 18.222], [-1.234, 2.585, 18.228], [-6.844, 4.602, 19.765], [-5.59, 1.892, 19.772], [-4.34, 5.958, 19.782], [-9.381, 3.268, 19.742], [-8.094, 0.539, 19.749], [-0.639, 4.633, 19.765], [-11.885, 1.92, 19.75], [-10.635, 5.984, 19.746], [-3.111, 3.259, 19.786], [-1.872, 0.559, 19.771]]}, "structure_relaxed_in_r2scan": {"lattice_angstrom": [[0.0, 6.778, 0.0], [-12.511, 0.0, 0.0], [-4.472, -1.804, 37.309]], "species": ["Al", "Al", "Al", "Al", "Al", "Al", "Al", "Al", "Al", "Al", "Ru", "Ru", "Ru", "Ru", "Ru", "Ru", "Ru", "Ru", "Ru", "Ru", "Al", "Al", "Al", "Al", "Al", "Al", "Al", "Al", "Al", "Al", "S", "S", "S", "S", "S", "S", "Cd", "Cd", "Cd", "Cd", "Cd", "Cd", "S", "S", "S", "Cd", "S", "Cd", "S", "Cd", "S", "Cd", "S", "Cd", "S", "Cd", "S", "Cd", "S", "Cd", "S", "Cd", "S", "Cd", "S", "Cd", "S", "Cd", "S", "Cd", "S", "Cd", "S", "Cd", "S", "Cd", "S", "Cd", "S", "Cd", "S", "Cd", "S", "Cd", "S", "Cd", "S", "Cd", "S", "Cd", "S", "Cd", "S", "Cd", "Cd", "S", "Cd", "S", "S", "Cd", "S", "S", "S", "S", "S", "Al", "Al", "Al", "Al", "Al", "Al", "Al", "Al", "Al", "Al", "Ru", "Ru", "Ru", "Ru", "Ru", "Ru", "Ru", "Ru", "Ru", "Ru", "Al", "Al", "Al", "Al", "Al", "Al", "Al", "Al", "Al", "Al", "Ru", "Ru", "Ru", "Ru", "Ru", "Ru", "Ru", "Ru", "Ru", "Ru", "Al", "Al", "Al", "Al", "Al", "Al", "Al", "Al", "Al", "Al", "Ru", "Ru", "Ru", "Ru", "Ru", "Ru", "Ru", "Ru", "Ru", "Ru"], "cartesian_positions_angstrom": [[-3.038, 4.395, -16.028], [-5.48, 3.018, -16.044], [-4.261, 0.315, -16.028], [-1.718, 1.601, -15.994], [-6.827, 5.812, -16.014], [-0.516, 5.738, -15.939], [-11.781, 3.03, -15.94], [-10.527, 0.331, -15.948], [-9.265, 4.388, -15.962], [-8.055, 1.693, -15.978], [-3.579, 2.278, -14.467], [-1.223, 3.655, -14.472], [-2.43, 6.367, -14.397], [-7.317, 3.762, -14.511], [-4.946, 5.096, -14.516], [-9.918, 2.36, -14.399], [-11.12, 5.086, -14.422], [-6.131, 1.065, -14.506], [-12.389, 0.968, -14.339], [-8.666, 6.469, -14.341], [-3.115, 4.376, -13.038], [-5.419, 3.036, -13.082], [-11.84, 3.082, -13.022], [-1.76, 1.489, -12.899], [-9.198, 4.361, -13.033], [-0.509, 5.634, -12.984], [-7.996, 1.797, -13.0], [-4.338, 0.288, -12.932], [-6.766, 5.899, -13.008], [-10.517, 0.352, -12.812], [-4.201, 3.589, -11.088], [-8.27, 3.369, -11.08], [-12.46, 4.172, -11.024], [-2.099, 0.622, -10.664], [-5.97, 0.099, -11.044], [-10.638, 0.52, -10.467], [-6.26, 4.588, -10.044], [-1.936, 2.992, -9.927], [-10.473, 2.923, -9.893], [-10.488, -0.175, -8.063], [-6.212, -0.048, -7.368], [-1.964, -0.024, -8.177], [-2.06, 4.222, -7.759], [-10.447, 4.105, -7.697], [-6.262, 4.224, -7.584], [-8.38, 3.297, -6.547], [-8.443, 0.764, -6.692], [-4.101, 3.35, -6.581], [-4.006, 0.808, -6.695], [-12.544, 3.279, -6.544], [-12.501, 0.742, -6.716], [-4.17, 0.003, -4.214], [-4.17, 4.226, -4.214], [-12.511, 0.003, -4.214], [-12.511, 4.226, -4.214], [-8.341, 0.003, -4.214], [-8.341, 4.226, -4.214], [-6.256, 3.392, -3.01], [-6.256, 0.837, -3.01], [-2.085, 3.392, -3.01], [-2.085, 0.837, -3.01], [-10.426, 3.392, -3.01], [-10.426, 0.837, -3.01], [-2.085, 0.003, -0.602], [-2.085, 4.226, -0.602], [-10.426, 0.003, -0.602], [-10.426, 4.226, -0.602], [-6.256, 0.003, -0.602], [-6.256, 4.226, -0.602], [-4.17, 3.392, 0.602], [-4.17, 0.837, 0.602], [-12.511, 3.392, 0.602], [-12.511, 0.837, 0.602], [-8.341, 3.392, 0.602], [-8.341, 0.837, 0.602], [-12.511, 0.003, 3.01], [-12.511, 4.226, 3.01], [-8.341, 0.003, 3.01], [-8.341, 4.226, 3.01], [-4.17, 0.003, 3.01], [-4.17, 4.226, 3.01], [-2.085, 3.392, 4.214], [-2.085, 0.837, 4.214], [-10.426, 3.392, 4.214], [-10.426, 0.837, 4.214], [-6.256, 3.392, 4.214], [-6.256, 0.837, 4.214], [-10.385, 0.042, 6.7], [-10.363, 4.219, 6.635], [-6.459, -0.015, 6.568], [-6.279, 4.205, 6.63], [-2.031, 0.006, 6.65], [-2.083, 4.225, 6.616], [-12.476, 3.11, 7.344], [-8.331, 3.189, 7.825], [-4.248, 0.863, 7.608], [-4.175, 3.381, 7.811], [0.003, 0.735, 7.862], [-8.345, 0.699, 8.027], [-5.338, 0.059, 9.705], [-3.96, 4.483, 10.176], [-7.969, 3.964, 10.288], [-2.16, 0.926, 10.85], [-0.403, 4.685, 10.852], [-11.526, 1.642, 10.868], [-2.634, 5.222, 12.11], [-7.51, 2.658, 12.158], [-8.67, 5.227, 12.16], [-4.995, 3.938, 12.164], [-6.232, 6.722, 12.155], [0.116, 6.622, 12.136], [-1.322, 2.613, 12.211], [-11.162, 3.925, 12.257], [-9.88, 1.182, 12.292], [-3.868, 1.236, 12.295], [-0.639, 4.624, 13.576], [-1.868, 0.507, 13.542], [-8.061, 0.536, 13.608], [-11.866, 1.899, 13.583], [-10.571, 5.939, 13.642], [-5.653, 1.979, 13.674], [-3.149, 3.252, 13.705], [-6.82, 4.64, 13.71], [-4.414, 5.947, 13.698], [-9.331, 3.265, 13.73], [0.017, 6.647, 15.116], [-1.223, 2.567, 15.134], [-11.268, 3.938, 15.152], [-3.741, 1.208, 15.17], [-2.483, 5.301, 15.161], [-9.983, 1.204, 15.164], [-8.719, 5.314, 15.219], [-6.251, 6.687, 15.241], [-4.994, 3.932, 15.271], [-7.485, 2.57, 15.248], [-6.87, 4.614, 16.77], [-5.599, 1.898, 16.762], [-4.356, 5.973, 16.732], [-9.385, 3.262, 16.734], [-8.126, 0.55, 16.751], [-0.616, 4.618, 16.669], [-11.866, 1.906, 16.672], [-10.636, 5.973, 16.71], [-3.094, 3.242, 16.725], [-1.854, 0.549, 16.665], [-6.221, 6.64, 18.263], [-4.966, 3.934, 18.261], [-3.718, 1.221, 18.25], [-8.758, 5.295, 18.26], [-7.494, 2.582, 18.264], [-0.001, 6.661, 18.231], [-11.274, 3.942, 18.234], [-10.007, 1.227, 18.25], [-2.48, 5.294, 18.219], [-1.224, 2.574, 18.235], [-6.852, 4.605, 19.775], [-5.594, 1.898, 19.791], [-4.331, 5.962, 19.786], [-9.393, 3.267, 19.76], [-8.093, 0.543, 19.768], [-0.644, 4.624, 19.76], [-11.878, 1.912, 19.766], [-10.64, 5.98, 19.759], [-3.105, 3.255, 19.796], [-1.869, 0.553, 19.776]]}}, {"contact_face": "(100)", "contact_strains_percent": [3.8, -5.8], "area_angstrom2": 113.1, "formula": "Al65Cd49Ru52S56", "electron_barrier_eV": 0.09, "hole_barrier_eV": 2.07, "interface_energy_J_per_m2": 0.82, "rough_electron_barriers_at_the_semiconductors_upper_and_lower_faces_from_the_field_in_its_middle_eV": [-0.29, 0.47], "depth_of_the_deepest_atom_whose_bonding_differs_from_the_bulks_angstrom": 4.0, "k_mesh": [4, 2, 1], "largest_force_eV_per_angstrom": 0.076, "relaxation_settled": true, "thickest_mixed_layer_angstrom": 0.4, "contact_atoms": 117, "contact_atoms_over_3.6_angstrom_from_the_semiconductors": 84, "structure_from_the_learned_potential": {"lattice_angstrom": [[0.0, 6.778, 0.0], [-16.681, 0.0, 0.0], [-7.54, -3.31, 37.669]], "species": ["Al", "Al", "Al", "Al", "Al", "Al", "Al", "Al", "Al", "Al", "Al", "Al", "Al", "Ru", "Ru", "Ru", "Ru", "Ru", "Ru", "Ru", "Ru", "Ru", "Ru", "Ru", "Ru", "Ru", "S", "Al", "Al", "Al", "Al", "Al", "Al", "Al", "Al", "Al", "Al", "Al", "Al", "S", "S", "S", "S", "S", "S", "S", "Cd", "S", "Cd", "Cd", "Cd", "Cd", "Cd", "Cd", "S", "Cd", "S", "S", "S", "Cd", "S", "Cd", "S", "Cd", "S", "Cd", "S", "Cd", "S", "Cd", "S", "Cd", "S", "Cd", "S", "Cd", "S", "Cd", "S", "Cd", "S", "Cd", "S", "Cd", "S", "Cd", "S", "Cd", "S", "Cd", "S", "Cd", "S", "Cd", "S", "Cd", "S", "Cd", "S", "Cd", "S", "Cd", "S", "Cd", "S", "Cd", "S", "Cd", "S", "Cd", "S", "Cd", "S", "Cd", "S", "Cd", "S", "Cd", "S", "Cd", "S", "Cd", "S", "Cd", "S", "S", "S", "Cd", "Cd", "S", "Cd", "Cd", "Cd", "Cd", "Cd", "S", "S", "S", "S", "S", "S", "Cd", "S", "Al", "Al", "Al", "Al", "Al", "Al", "Al", "Al", "Al", "Al", "Al", "Al", "Al", "Al", "Ru", "Ru", "Ru", "Ru", "Ru", "Ru", "Ru", "Ru", "Ru", "Ru", "Ru", "Ru", "Ru", "Al", "Al", "Al", "Al", "Al", "Al", "Al", "Al", "Al", "Al", "Al", "Al", "Al", "Ru", "Ru", "Ru", "Ru", "Ru", "Ru", "Ru", "Ru", "Ru", "Ru", "Ru", "Ru", "Ru", "Al", "Al", "Al", "Al", "Al", "Al", "Al", "Al", "Al", "Al", "Al", "Al", "Al", "Ru", "Ru", "Ru", "Ru", "Ru", "Ru", "Ru", "Ru", "Ru", "Ru", "Ru", "Ru", "Ru"], "cartesian_positions_angstrom": [[-14.526, 4.059, -15.851], [-1.729, 5.128, -15.706], [-13.253, 1.438, -15.708], [-15.808, 6.698, -15.724], [-0.41, 2.5, -15.708], [-8.118, 4.554, -15.648], [-4.284, 3.552, -15.653], [-11.976, 5.623, -15.678], [-10.66, 3.001, -15.666], [-2.965, 0.938, -15.65], [-9.4, 0.412, -15.622], [-5.557, 6.146, -15.616], [-6.826, 1.952, -15.599], [-16.366, 4.616, -14.25], [-3.596, 5.665, -14.111], [-10.049, 5.101, -14.168], [-2.334, 3.036, -14.187], [-12.708, 3.533, -14.153], [-6.215, 4.047, -14.103], [-11.384, 0.942, -14.116], [-15.141, 2.063, -14.149], [-13.939, 6.076, -14.12], [-7.487, 6.616, -14.068], [-0.992, 0.416, -14.09], [-4.862, 1.448, -14.063], [-8.774, 2.461, -14.052], [-14.582, 4.072, -13.021], [-1.601, 5.095, -12.795], [-4.245, 3.559, -12.752], [-0.467, 2.553, -12.764], [-10.756, 3.024, -12.777], [-5.514, 6.16, -12.547], [-11.906, 5.643, -12.73], [-8.164, 4.532, -12.643], [-13.306, 1.269, -12.67], [-15.757, 0.105, -12.652], [-2.898, 0.938, -12.596], [-9.459, 0.409, -12.61], [-6.838, 1.862, -12.663], [-12.026, 4.06, -11.039], [-0.451, 4.068, -10.975], [-4.369, 4.61, -10.754], [-14.579, 0.845, -10.619], [-8.229, 4.589, -10.402], [-10.401, 0.657, -10.436], [-6.412, 0.799, -10.551], [-14.578, 3.443, -10.291], [-2.608, 0.857, -10.289], [-9.98, 2.978, -9.703], [-2.463, 3.215, -9.673], [-6.227, 3.182, -9.79], [-10.341, 6.605, -8.009], [-6.303, -0.067, -8.021], [-2.127, -0.011, -7.92], [-14.581, 4.211, -7.913], [-14.547, 0.011, -7.981], [-10.46, 4.121, -7.545], [-2.077, 4.268, -7.488], [-6.224, 4.208, -7.512], [-8.327, 3.261, -6.51], [-8.336, 0.738, -6.694], [-4.159, 3.24, -6.486], [-4.232, 0.742, -6.684], [-16.592, 3.332, -6.593], [-16.652, 0.783, -6.74], [-12.606, 3.27, -6.564], [-12.471, 0.732, -6.728], [-4.17, 0.003, -4.214], [-4.17, 4.226, -4.214], [-16.681, 0.003, -4.214], [-16.681, 4.226, -4.214], [-12.511, 0.003, -4.214], [-12.511, 4.226, -4.214], [-8.341, 0.003, -4.214], [-8.341, 4.226, -4.214], [-6.256, 3.392, -3.01], [-6.256, 0.837, -3.01], [-2.085, 3.392, -3.01], [-2.085, 0.837, -3.01], [-14.596, 3.392, -3.01], [-14.596, 0.837, -3.01], [-10.426, 3.392, -3.01], [-10.426, 0.837, -3.01], [-2.085, 0.003, -0.602], [-2.085, 4.226, -0.602], [-14.596, 0.003, -0.602], [-14.596, 4.226, -0.602], [-10.426, 0.003, -0.602], [-10.426, 4.226, -0.602], [-6.256, 0.003, -0.602], [-6.256, 4.226, -0.602], [-4.17, 3.392, 0.602], [-4.17, 0.837, 0.602], [-16.681, 3.392, 0.602], [-16.681, 0.837, 0.602], [-12.511, 3.392, 0.602], [-12.511, 0.837, 0.602], [-8.341, 3.392, 0.602], [-8.341, 0.837, 0.602], [-16.681, 0.003, 3.01], [-16.681, 4.226, 3.01], [-12.511, 0.003, 3.01], [-12.511, 4.226, 3.01], [-8.341, 0.003, 3.01], [-8.341, 4.226, 3.01], [-4.17, 0.003, 3.01], [-4.17, 4.226, 3.01], [-2.085, 3.392, 4.214], [-2.085, 0.837, 4.214], [-14.596, 3.392, 4.214], [-14.596, 0.837, 4.214], [-10.426, 3.392, 4.214], [-10.426, 0.837, 4.214], [-6.256, 3.392, 4.214], [-6.256, 0.837, 4.214], [-14.507, -0.154, 6.544], [-14.657, 4.079, 6.71], [-10.449, -0.031, 6.58], [-10.617, 4.176, 6.685], [-6.273, 0.045, 6.603], [-6.221, 4.272, 6.668], [-1.962, -0.111, 6.493], [-2.041, 4.156, 6.709], [-8.407, 3.315, 7.31], [-4.082, 0.944, 7.47], [0.074, 0.75, 7.681], [-8.359, 0.876, 7.751], [-12.672, 3.115, 7.952], [-4.146, 3.445, 7.908], [-12.489, 0.573, 7.919], [-16.687, 3.257, 8.074], [-3.68, 0.024, 9.706], [-0.004, 6.333, 9.844], [-12.119, 6.371, 10.307], [-8.479, 1.061, 10.32], [-0.524, 4.02, 10.442], [-12.694, 3.762, 10.454], [-4.359, 4.456, 10.432], [-8.27, 5.231, 10.691], [-5.824, 1.037, 10.748], [-1.884, 0.992, 11.081], [-10.912, 2.094, 11.092], [-14.678, 0.248, 11.144], [-6.141, 5.578, 11.345], [-0.232, 3.908, 12.785], [-13.114, 3.02, 12.888], [-3.984, 4.768, 12.895], [-14.413, 5.572, 12.99], [-8.182, 5.841, 12.995], [-5.373, 0.855, 13.01], [-15.6, 1.275, 13.03], [-1.548, 6.512, 13.027], [-11.793, 0.208, 13.035], [-2.751, 2.209, 13.024], [-9.182, 1.778, 13.096], [-10.552, 4.444, 13.168], [-6.737, 3.232, 13.17], [-6.031, 5.42, 14.043], [-15.035, 3.394, 14.304], [-11.216, 2.331, 14.318], [-2.117, 4.364, 14.328], [-4.706, 2.808, 14.406], [-12.51, 4.982, 14.431], [-3.481, 0.178, 14.431], [-16.313, 5.978, 14.439], [-0.842, 1.804, 14.454], [-13.706, 0.82, 14.504], [-7.322, 1.206, 14.489], [-8.63, 3.843, 14.512], [-9.904, 6.49, 14.508], [-4.1, 4.891, 15.877], [-13.11, 2.891, 15.937], [-7.926, 5.927, 15.942], [-2.803, 2.292, 15.948], [-0.237, 3.886, 15.947], [-1.545, 6.47, 15.954], [-6.648, 3.341, 15.957], [-14.396, 5.461, 15.973], [-9.284, 1.786, 15.979], [-5.374, 0.729, 15.958], [-10.572, 4.395, 15.99], [-15.644, 1.291, 15.98], [-11.816, 0.252, 16.003], [-11.2, 2.327, 17.462], [-9.887, 6.483, 17.478], [-8.603, 3.877, 17.461], [-15.02, 3.366, 17.468], [-13.744, 0.766, 17.492], [-12.474, 4.935, 17.482], [-0.892, 1.788, 17.472], [-16.298, 5.967, 17.48], [-4.729, 2.83, 17.442], [-3.454, 0.205, 17.461], [-2.172, 4.387, 17.441], [-7.318, 1.258, 17.456], [-6.009, 5.428, 17.406], [-10.538, 4.407, 18.978], [-9.266, 1.801, 18.956], [-7.954, 5.96, 18.953], [-14.376, 5.447, 19.002], [-13.11, 2.846, 18.997], [-11.816, 0.234, 18.988], [-0.254, 3.873, 18.984], [-15.658, 1.273, 19.0], [-4.089, 4.912, 18.958], [-2.815, 2.302, 18.97], [-1.524, 6.473, 18.981], [-6.673, 3.352, 18.948], [-5.382, 0.748, 18.951], [-11.19, 2.326, 20.493], [-9.894, 6.492, 20.485], [-8.611, 3.886, 20.48], [-15.018, 3.355, 20.527], [-13.737, 0.749, 20.515], [-12.456, 4.922, 20.526], [-0.893, 1.787, 20.5], [-16.282, 5.949, 20.522], [-4.74, 2.839, 20.464], [-3.432, 0.214, 20.475], [-2.164, 4.387, 20.492], [-7.347, 1.281, 20.442], [-6.031, 5.436, 20.447]]}, "structure_relaxed_in_r2scan": {"lattice_angstrom": [[0.0, 6.778, 0.0], [-16.681, 0.0, 0.0], [-7.531, -3.309, 37.661]], "species": ["Al", "Al", "Al", "Al", "Al", "Al", "Al", "Al", "Al", "Al", "Al", "Al", "Al", "Ru", "Ru", "Ru", "Ru", "Ru", "Ru", "Ru", "Ru", "Ru", "Ru", "Ru", "Ru", "Ru", "S", "Al", "Al", "Al", "Al", "Al", "Al", "Al", "Al", "Al", "Al", "Al", "Al", "S", "S", "S", "S", "S", "S", "S", "Cd", "S", "Cd", "Cd", "Cd", "Cd", "Cd", "Cd", "S", "Cd", "S", "S", "S", "Cd", "S", "Cd", "S", "Cd", "S", "Cd", "S", "Cd", "S", "Cd", "S", "Cd", "S", "Cd", "S", "Cd", "S", "Cd", "S", "Cd", "S", "Cd", "S", "Cd", "S", "Cd", "S", "Cd", "S", "Cd", "S", "Cd", "S", "Cd", "S", "Cd", "S", "Cd", "S", "Cd", "S", "Cd", "S", "Cd", "S", "Cd", "S", "Cd", "S", "Cd", "S", "Cd", "S", "Cd", "S", "Cd", "S", "Cd", "S", "Cd", "S", "Cd", "S", "Cd", "S", "S", "S", "Cd", "Cd", "S", "Cd", "Cd", "Cd", "Cd", "Cd", "S", "S", "S", "S", "S", "S", "Cd", "S", "Al", "Al", "Al", "Al", "Al", "Al", "Al", "Al", "Al", "Al", "Al", "Al", "Al", "Al", "Ru", "Ru", "Ru", "Ru", "Ru", "Ru", "Ru", "Ru", "Ru", "Ru", "Ru", "Ru", "Ru", "Al", "Al", "Al", "Al", "Al", "Al", "Al", "Al", "Al", "Al", "Al", "Al", "Al", "Ru", "Ru", "Ru", "Ru", "Ru", "Ru", "Ru", "Ru", "Ru", "Ru", "Ru", "Ru", "Ru", "Al", "Al", "Al", "Al", "Al", "Al", "Al", "Al", "Al", "Al", "Al", "Al", "Al", "Ru", "Ru", "Ru", "Ru", "Ru", "Ru", "Ru", "Ru", "Ru", "Ru", "Ru", "Ru", "Ru"], "cartesian_positions_angstrom": [[-14.538, 4.059, -15.884], [-1.711, 5.133, -15.684], [-13.273, 1.421, -15.713], [-15.805, 6.7, -15.713], [-0.405, 2.501, -15.698], [-8.136, 4.548, -15.664], [-4.298, 3.55, -15.647], [-12.002, 5.617, -15.68], [-10.668, 3.006, -15.663], [-2.966, 0.932, -15.657], [-9.406, 0.434, -15.627], [-5.568, 6.146, -15.622], [-6.848, 1.946, -15.589], [-16.357, 4.611, -14.255], [-3.61, 5.668, -14.127], [-10.053, 5.126, -14.178], [-2.344, 3.026, -14.191], [-12.722, 3.519, -14.225], [-6.237, 4.05, -14.096], [-11.386, 0.936, -14.121], [-15.142, 2.055, -14.154], [-13.951, 6.062, -14.112], [-7.504, 6.604, -14.079], [-1.005, 0.415, -14.083], [-4.864, 1.449, -14.065], [-8.787, 2.469, -14.041], [-14.557, 4.055, -12.998], [-1.606, 5.076, -12.817], [-4.251, 3.578, -12.768], [-0.47, 2.562, -12.768], [-10.792, 3.066, -12.8], [-5.532, 6.163, -12.586], [-11.923, 5.605, -12.743], [-8.198, 4.525, -12.638], [-13.308, 1.244, -12.686], [-15.763, 0.125, -12.646], [-2.905, 0.942, -12.606], [-9.461, 0.438, -12.604], [-6.851, 1.851, -12.678], [-11.985, 4.12, -10.967], [-0.442, 4.09, -10.977], [-4.372, 4.63, -10.758], [-14.578, 0.86, -10.615], [-8.21, 4.645, -10.399], [-10.366, 0.713, -10.417], [-6.367, 0.857, -10.535], [-14.526, 3.478, -10.323], [-2.533, 0.873, -10.307], [-9.949, 3.034, -9.698], [-2.461, 3.241, -9.696], [-6.223, 3.233, -9.767], [-10.351, 6.627, -8.026], [-6.311, -0.047, -8.06], [-2.123, -0.002, -7.938], [-14.58, 4.227, -7.909], [-14.545, 0.027, -8.028], [-10.444, 4.155, -7.512], [-2.072, 4.278, -7.49], [-6.213, 4.241, -7.476], [-8.316, 3.259, -6.522], [-8.335, 0.744, -6.683], [-4.143, 3.239, -6.503], [-4.23, 0.746, -6.68], [-16.586, 3.331, -6.614], [-16.648, 0.786, -6.725], [-12.601, 3.281, -6.59], [-12.479, 0.744, -6.716], [-4.17, 0.003, -4.214], [-4.17, 4.226, -4.214], [-16.681, 0.003, -4.214], [-16.681, 4.226, -4.214], [-12.511, 0.003, -4.214], [-12.511, 4.226, -4.214], [-8.341, 0.003, -4.214], [-8.341, 4.226, -4.214], [-6.256, 3.392, -3.01], [-6.256, 0.837, -3.01], [-2.085, 3.392, -3.01], [-2.085, 0.837, -3.01], [-14.596, 3.392, -3.01], [-14.596, 0.837, -3.01], [-10.426, 3.392, -3.01], [-10.426, 0.837, -3.01], [-2.085, 0.003, -0.602], [-2.085, 4.226, -0.602], [-14.596, 0.003, -0.602], [-14.596, 4.226, -0.602], [-10.426, 0.003, -0.602], [-10.426, 4.226, -0.602], [-6.256, 0.003, -0.602], [-6.256, 4.226, -0.602], [-4.17, 3.392, 0.602], [-4.17, 0.837, 0.602], [-16.681, 3.392, 0.602], [-16.681, 0.837, 0.602], [-12.511, 3.392, 0.602], [-12.511, 0.837, 0.602], [-8.341, 3.392, 0.602], [-8.341, 0.837, 0.602], [-16.681, 0.003, 3.01], [-16.681, 4.226, 3.01], [-12.511, 0.003, 3.01], [-12.511, 4.226, 3.01], [-8.341, 0.003, 3.01], [-8.341, 4.226, 3.01], [-4.17, 0.003, 3.01], [-4.17, 4.226, 3.01], [-2.085, 3.392, 4.214], [-2.085, 0.837, 4.214], [-14.596, 3.392, 4.214], [-14.596, 0.837, 4.214], [-10.426, 3.392, 4.214], [-10.426, 0.837, 4.214], [-6.256, 3.392, 4.214], [-6.256, 0.837, 4.214], [-14.508, -0.15, 6.56], [-14.651, 4.083, 6.698], [-10.455, -0.018, 6.6], [-10.594, 4.187, 6.675], [-6.262, 0.047, 6.622], [-6.209, 4.276, 6.664], [-1.959, -0.118, 6.504], [-2.036, 4.154, 6.702], [-8.391, 3.376, 7.42], [-4.062, 0.951, 7.461], [0.073, 0.756, 7.682], [-8.355, 0.906, 7.721], [-12.656, 3.13, 7.962], [-4.136, 3.45, 7.952], [-12.505, 0.589, 7.906], [-16.675, 3.263, 8.09], [-3.668, 0.018, 9.708], [-0.01, 6.348, 9.86], [-12.123, 6.364, 10.329], [-8.507, 1.044, 10.306], [-0.556, 4.031, 10.438], [-12.69, 3.77, 10.449], [-4.362, 4.45, 10.426], [-8.261, 5.186, 10.645], [-5.832, 1.021, 10.695], [-1.892, 0.984, 11.098], [-10.931, 2.06, 11.08], [-14.68, 0.244, 11.15], [-6.15, 5.574, 11.328], [-0.233, 3.907, 12.79], [-13.106, 3.057, 12.905], [-3.983, 4.74, 12.902], [-14.412, 5.575, 13.021], [-8.207, 5.82, 12.977], [-5.375, 0.881, 12.974], [-15.604, 1.25, 13.055], [-1.537, 6.518, 13.06], [-11.781, 0.192, 13.042], [-2.758, 2.204, 13.051], [-9.178, 1.779, 13.092], [-10.558, 4.445, 13.206], [-6.734, 3.241, 13.194], [-6.031, 5.439, 13.983], [-15.04, 3.386, 14.289], [-11.217, 2.332, 14.299], [-2.113, 4.366, 14.322], [-4.707, 2.805, 14.404], [-12.51, 4.997, 14.454], [-3.505, 0.161, 14.415], [-16.312, 5.958, 14.452], [-0.836, 1.813, 14.468], [-13.689, 0.834, 14.512], [-7.315, 1.197, 14.46], [-8.627, 3.847, 14.517], [-9.896, 6.493, 14.502], [-4.118, 4.879, 15.855], [-13.1, 2.906, 15.928], [-7.91, 5.93, 15.923], [-2.806, 2.287, 15.94], [-0.231, 3.886, 15.96], [-1.556, 6.466, 15.94], [-6.648, 3.351, 15.951], [-14.396, 5.46, 15.981], [-9.288, 1.788, 15.963], [-5.384, 0.742, 15.956], [-10.579, 4.39, 15.989], [-15.631, 1.286, 15.981], [-11.798, 0.254, 16.01], [-11.201, 2.328, 17.475], [-9.874, 6.477, 17.482], [-8.608, 3.891, 17.468], [-15.006, 3.364, 17.484], [-13.735, 0.763, 17.501], [-12.47, 4.933, 17.503], [-0.889, 1.779, 17.47], [-16.3, 5.974, 17.483], [-4.731, 2.832, 17.44], [-3.456, 0.205, 17.452], [-2.18, 4.385, 17.437], [-7.329, 1.275, 17.45], [-6.004, 5.44, 17.41], [-10.539, 4.402, 18.989], [-9.267, 1.805, 18.948], [-7.944, 5.975, 18.942], [-14.379, 5.446, 18.998], [-13.101, 2.841, 19.009], [-11.805, 0.231, 18.988], [-0.257, 3.875, 18.965], [-15.656, 1.279, 18.997], [-4.086, 4.916, 18.942], [-2.817, 2.296, 18.946], [-1.528, 6.467, 18.964], [-6.676, 3.352, 18.93], [-5.388, 0.753, 18.938], [-11.175, 2.317, 20.49], [-9.881, 6.492, 20.473], [-8.595, 3.899, 20.457], [-15.024, 3.36, 20.508], [-13.735, 0.744, 20.495], [-12.459, 4.924, 20.515], [-0.906, 1.794, 20.472], [-16.29, 5.956, 20.492], [-4.742, 2.841, 20.428], [-3.429, 0.21, 20.438], [-2.172, 4.378, 20.467], [-7.35, 1.288, 20.425], [-6.03, 5.433, 20.418]]}}, {"contact_face": "(210)", "contact_strains_percent": [1.6, -6.8], "area_angstrom2": 56.5, "formula": "Al30Cd24Ru27S26", "electron_barrier_eV": 0.32, "hole_barrier_eV": 1.85, "interface_energy_J_per_m2": 0.91, "rough_electron_barriers_at_the_semiconductors_upper_and_lower_faces_from_the_field_in_its_middle_eV": [0.22, 0.41], "k_mesh": [4, 4, 1], "largest_force_eV_per_angstrom": 0.117, "relaxation_settled": true, "thickest_mixed_layer_angstrom": 0.0, "contact_atoms": 57, "contact_atoms_over_3.6_angstrom_from_the_semiconductors": 39, "structure_from_the_learned_potential": {"lattice_angstrom": [[0.0, 6.778, 0.0], [-8.341, 0.0, 0.0], [3.488, 0.62, 36.025]], "species": ["Al", "Al", "Al", "Ru", "Ru", "Ru", "Al", "Al", "Al", "Ru", "Ru", "Ru", "Al", "Al", "Al", "S", "Cd", "Cd", "S", "S", "S", "S", "Cd", "Cd", "Cd", "S", "Cd", "S", "Cd", "S", "Cd", "S", "Cd", "S", "Cd", "S", "Cd", "S", "Cd", "S", "Cd", "S", "Cd", "S", "Cd", "S", "Cd", "S", "Cd", "S", "Cd", "S", "Cd", "S", "Cd", "S", "Cd", "Cd", "S", "S", "S", "S", "Cd", "Cd", "S", "Al", "Al", "Al", "Ru", "Ru", "Ru", "Al", "Al", "Al", "Ru", "Ru", "Ru", "Al", "Al", "Al", "Ru", "Ru", "Ru", "Al", "Al", "Al", "Ru", "Ru", "Ru", "Al", "Al", "Al", "Ru", "Ru", "Ru", "Al", "Al", "Al", "Ru", "Ru", "Ru", "Al", "Al", "Al", "Ru", "Ru", "Ru"], "cartesian_positions_angstrom": [[-4.176, 5.362, -14.556], [-6.969, 5.398, -14.545], [-1.383, 5.398, -14.545], [-8.345, 0.658, -13.802], [-2.825, 0.642, -13.797], [-5.524, 0.641, -13.794], [-4.176, 2.696, -13.256], [-6.951, 2.671, -13.189], [-1.399, 2.671, -13.189], [-2.814, 4.684, -12.512], [-5.538, 4.683, -12.508], [-8.344, 4.665, -12.409], [-1.384, 6.689, -11.85], [-6.968, 6.691, -11.849], [-4.174, 0.331, -11.52], [-4.174, 4.95, -10.681], [-1.506, 3.67, -10.28], [-6.849, 3.672, -10.275], [-2.314, 1.073, -10.092], [-6.039, 1.073, -10.091], [-6.305, 4.228, -7.839], [-2.042, 4.229, -7.841], [-2.108, 6.761, -7.776], [-6.236, 6.759, -7.776], [-8.345, 3.383, -6.584], [-8.343, 0.83, -6.628], [-4.173, 3.426, -6.667], [-4.172, 0.867, -6.586], [-4.17, 0.003, -4.214], [-4.17, 4.226, -4.214], [-8.341, 0.003, -4.214], [-8.341, 4.226, -4.214], [-6.256, 3.392, -3.01], [-6.256, 0.837, -3.01], [-2.085, 3.392, -3.01], [-2.085, 0.837, -3.01], [-2.085, 0.003, -0.602], [-2.085, 4.226, -0.602], [-6.256, 0.003, -0.602], [-6.256, 4.226, -0.602], [-4.17, 3.392, 0.602], [-4.17, 0.837, 0.602], [-8.341, 3.392, 0.602], [-8.341, 0.837, 0.602], [-8.341, 0.003, 3.01], [-8.341, 4.226, 3.01], [-4.17, 0.003, 3.01], [-4.17, 4.226, 3.01], [-2.085, 3.392, 4.214], [-2.085, 0.837, 4.214], [-6.256, 3.392, 4.214], [-6.256, 0.837, 4.214], [-6.254, 0.063, 6.685], [-6.253, 4.28, 6.583], [-2.085, 0.012, 6.594], [-2.082, 4.232, 6.62], [-4.189, 3.381, 7.7], [-8.317, 3.379, 7.701], [-0.052, 0.814, 7.851], [-4.116, 0.817, 7.851], [-4.396, 3.513, 10.257], [-8.1, 3.509, 10.257], [-0.589, 0.832, 10.36], [-3.571, 0.835, 10.36], [-6.251, 6.435, 10.774], [-6.248, 4.282, 11.62], [-0.707, 4.702, 11.963], [-3.449, 4.704, 11.963], [-2.077, 6.72, 12.522], [-7.606, 6.7, 12.625], [-4.893, 6.703, 12.627], [-0.684, 1.941, 13.287], [-3.47, 1.941, 13.289], [-6.248, 1.914, 13.372], [-7.598, 3.973, 13.909], [-4.897, 3.973, 13.909], [-2.078, 3.952, 13.921], [-0.701, 5.996, 14.654], [-3.453, 5.996, 14.653], [-6.248, 6.032, 14.671], [-4.845, 1.262, 15.36], [-7.652, 1.261, 15.359], [-2.078, 1.263, 15.341], [-3.471, 3.303, 16.0], [-6.247, 3.294, 16.025], [-0.684, 3.303, 16.001], [-4.858, 5.329, 16.699], [-7.639, 5.328, 16.7], [-2.078, 5.323, 16.695], [-3.463, 0.581, 17.392], [-6.248, 0.586, 17.39], [-0.693, 0.583, 17.392], [-4.855, 2.618, 18.076], [-7.638, 2.618, 18.07], [-2.082, 2.618, 18.066], [-3.472, 4.656, 18.745], [-6.244, 4.654, 18.744], [-0.688, 4.651, 18.745], [-4.859, 6.691, 19.444], [-7.639, 6.684, 19.438], [-2.078, 6.684, 19.439], [-3.464, 1.932, 20.139], [-6.252, 1.932, 20.137], [-0.689, 1.94, 20.112], [-4.859, 3.973, 20.796], [-7.628, 3.974, 20.778], [-2.089, 3.974, 20.779]]}, "structure_relaxed_in_r2scan": {"lattice_angstrom": [[0.0, 6.778, 0.0], [-8.341, 0.0, 0.0], [3.49, 0.647, 36.054]], "species": ["Al", "Al", "Al", "Ru", "Ru", "Ru", "Al", "Al", "Al", "Ru", "Ru", "Ru", "Al", "Al", "Al", "S", "Cd", "Cd", "S", "S", "S", "S", "Cd", "Cd", "Cd", "S", "Cd", "S", "Cd", "S", "Cd", "S", "Cd", "S", "Cd", "S", "Cd", "S", "Cd", "S", "Cd", "S", "Cd", "S", "Cd", "S", "Cd", "S", "Cd", "S", "Cd", "S", "Cd", "S", "Cd", "S", "Cd", "Cd", "S", "S", "S", "S", "Cd", "Cd", "S", "Al", "Al", "Al", "Ru", "Ru", "Ru", "Al", "Al", "Al", "Ru", "Ru", "Ru", "Al", "Al", "Al", "Ru", "Ru", "Ru", "Al", "Al", "Al", "Ru", "Ru", "Ru", "Al", "Al", "Al", "Ru", "Ru", "Ru", "Al", "Al", "Al", "Ru", "Ru", "Ru", "Al", "Al", "Al", "Ru", "Ru", "Ru"], "cartesian_positions_angstrom": [[-4.173, 5.345, -14.567], [-6.984, 5.407, -14.56], [-1.375, 5.403, -14.552], [-8.351, 0.658, -13.838], [-2.852, 0.632, -13.809], [-5.5, 0.626, -13.808], [-4.179, 2.715, -13.295], [-6.963, 2.655, -13.219], [-1.391, 2.658, -13.21], [-2.769, 4.673, -12.556], [-5.589, 4.681, -12.56], [-8.342, 4.676, -12.41], [-1.38, 6.716, -11.868], [-6.977, 6.725, -11.867], [-4.172, 0.331, -11.479], [-4.18, 4.942, -10.747], [-1.521, 3.673, -10.277], [-6.834, 3.677, -10.273], [-2.321, 1.073, -10.085], [-6.025, 1.08, -10.088], [-6.3, 4.228, -7.824], [-2.049, 4.225, -7.826], [-2.106, 6.757, -7.779], [-6.239, 6.76, -7.781], [-8.345, 3.381, -6.587], [-8.343, 0.833, -6.624], [-4.174, 3.405, -6.664], [-4.173, 0.855, -6.585], [-4.17, 0.003, -4.214], [-4.17, 4.226, -4.214], [-8.341, 0.003, -4.214], [-8.341, 4.226, -4.214], [-6.256, 3.392, -3.01], [-6.256, 0.837, -3.01], [-2.085, 3.392, -3.01], [-2.085, 0.837, -3.01], [-2.085, 0.003, -0.602], [-2.085, 4.226, -0.602], [-6.256, 0.003, -0.602], [-6.256, 4.226, -0.602], [-4.17, 3.392, 0.602], [-4.17, 0.837, 0.602], [-8.341, 3.392, 0.602], [-8.341, 0.837, 0.602], [-8.341, 0.003, 3.01], [-8.341, 4.226, 3.01], [-4.17, 0.003, 3.01], [-4.17, 4.226, 3.01], [-2.085, 3.392, 4.214], [-2.085, 0.837, 4.214], [-6.256, 3.392, 4.214], [-6.256, 0.837, 4.214], [-6.253, 0.054, 6.677], [-6.253, 4.276, 6.581], [-2.082, 0.013, 6.596], [-2.086, 4.238, 6.618], [-4.19, 3.384, 7.712], [-8.32, 3.386, 7.706], [-0.043, 0.818, 7.838], [-4.122, 0.816, 7.838], [-4.409, 3.477, 10.265], [-8.101, 3.489, 10.256], [-0.572, 0.825, 10.362], [-3.583, 0.815, 10.36], [-6.248, 6.419, 10.825], [-6.256, 4.259, 11.583], [-0.711, 4.671, 11.983], [-3.443, 4.664, 11.981], [-2.082, 6.698, 12.522], [-7.639, 6.698, 12.659], [-4.859, 6.687, 12.664], [-0.693, 1.934, 13.313], [-3.464, 1.934, 13.321], [-6.248, 1.889, 13.418], [-7.577, 3.972, 13.924], [-4.922, 3.976, 13.924], [-2.076, 3.936, 13.953], [-0.71, 5.98, 14.656], [-3.442, 5.977, 14.662], [-6.253, 6.037, 14.682], [-4.842, 1.251, 15.392], [-7.656, 1.252, 15.387], [-2.079, 1.253, 15.378], [-3.472, 3.298, 15.992], [-6.248, 3.272, 16.045], [-0.685, 3.293, 16.005], [-4.855, 5.318, 16.7], [-7.648, 5.321, 16.706], [-2.073, 5.33, 16.712], [-3.467, 0.566, 17.418], [-6.25, 0.576, 17.404], [-0.688, 0.576, 17.425], [-4.845, 2.624, 18.092], [-7.638, 2.623, 18.083], [-2.092, 2.623, 18.076], [-3.468, 4.682, 18.745], [-6.25, 4.67, 18.738], [-0.687, 4.672, 18.755], [-4.864, 6.695, 19.447], [-7.63, 6.704, 19.456], [-2.082, 6.707, 19.463], [-3.464, 1.948, 20.177], [-6.252, 1.954, 20.164], [-0.689, 1.974, 20.12], [-4.859, 3.995, 20.784], [-7.626, 3.997, 20.778], [-2.092, 3.998, 20.773]]}}], "notes_on_the_results": {"notes": ["in cells 2 and 3 the two interfaces together are rich in the semiconductor's anions, as the search could choose among a face's endings and add atoms; a real contact with fewer to draw on could have another barrier", "at electron barriers under 0.18 eV the Fermi level is inside r²SCAN's own conduction band, whose electrons may hold the barrier up", "the search could add or remove atoms at the chemical potentials given, as if from a reservoir, and the interface energy includes what that gained; had the two crystals been their only source, with pure elements left over, the same cells would give 1.69 J/m², or less if those elements reacted in turn", "the calculated gap is 0.2 to 0.4 eV narrower than the measured one"]}, "run_times": ["structure search with the learned potential PET-MAD, 5 runs (107 to 222 atoms): 708 to 1,163 s each on 16 vCPUs (AMD EPYC, Intel Xeon).", "r²SCAN relaxation in our DFT code, 4 runs (107 to 222 atoms): 89 to 725 s each on 16 vCPUs (AMD EPYC, Intel Xeon).", "r²SCAN single point in our DFT code (164 atoms): 1,262 s on 16 vCPUs (Intel Xeon).", "r²SCAN single point in our DFT code, 2 runs (107 to 165 atoms): 143 to 181 s each on 16 vCPUs (AMD EPYC).", "r²SCAN single point in our DFT code (222 atoms): 316 s on 60 vCPUs (Intel Xeon)."]}